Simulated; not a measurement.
{"formula": "CrS", "space_group": "P6_3/mmc", "property": "relaxed structure and ground state", "method": {"name": "rev-vdW-DF2", "program": "VASP 6.6.1", "in_general": "The crystal is relaxed with density functional theory in VASP, a plane-wave PAW code, using rev-vdW-DF2, a nonlocal van der Waals functional, with spin. DFT starts from a learned potential's guess (PET-MAD or PET-OMat) where that lies near the starting structure, and from the starting structure too where the guess goes far. A few collinear magnetic orders are tried wherever a moment survives, and the relaxation keeps the starting symmetry unless such an order lowers it. All this is at 0 K, for perfectly ordered crystals, without zero-point energy, spin–orbit coupling or a Hubbard U. VASP gives the energies, forces and stresses, and our own optimiser moves the atoms and the cell, with the stress corrected for the finite cutoff.", "caveats": ["This functional's exchange is a GGA's, which makes a magnetic insulator's gap far too narrow, or closes it. In our test rev-vdW-DF2 gave NiCl₂ 1.0 eV, where HSE06 gave 4.2.", "The ground state's runs didn't search the filling of the open d or f shell, so a state of lower energy, perhaps with a gap, may have been missed."]}, "notes": ["This functional's exchange is a GGA's, which makes a magnetic insulator's gap far too narrow, or closes it. In our test rev-vdW-DF2 gave NiCl₂ 1.0 eV, where HSE06 gave 4.2."], "structure": {"cell": {"a": 3.355, "c": 5.715}, "sites": [["Cr", "2a", 0, 0, 0], ["S", "2c", "1/3", "2/3", 0.25]], "relaxed_in": "rev-vdW-DF2", "starting_structure": "a measured one from the Crystallography Open Database", "before_relaxation": {"space_group": "C2/c", "cell": {"a": 3.826, "b": 5.913, "c": 6.089, "beta": 101.6}, "sites": [["Cr", "4a", 0, 0, 0], ["S", "4e", 0, 0.32, 0.25]]}}, "values": {"volume_Å3_per_atom": 13.93, "density_g_per_cm3": 5.01, "formation_energy_eV_per_atom": -0.567, "band_gap_eV": 0.0, "magnetic_order": "antiferromagnetic", "net_spin_moment_μB_per_formula_unit": 0.0, "largest_atomic_spin_moment_μB": 2.35}, "measured": ["The calculation began from the structure of COD 9007443 (Jellinek, Acta Crystallographica, 1957, doi:10.1107/S0365110X57002200)."], "notes_on_the_results": {"notes": ["Relaxed CrS: space group P6_3/mmc, 4 atoms in the primitive cell, 13.93 Å³ per atom, 5.01 g/cm³", "The crystal began in space group C2/c with 4 atoms in the primitive cell, and ended within 0.03 Å of this higher symmetry.", "Neighbours: Cr has 6 S at 2.41 Å and 2 Cr at 2.86 Å [CrS₆ octahedron]. S has 6 Cr at 2.41 Å.", "DFT ends in this structure both from the starting structure and from a learned potential's guess.", "Formation energy: −0.567 eV per atom, from antiferromagnetic bcc Cr (space group Im-3m) and orthorhombic S₈ (space group Fddd).", "Magnetism: antiferromagnetic, with no net moment. Spins are opposed in all of the Cr–Cr pairs at 2.86 Å and in none at 3.36 Å. The spins form alternating (001) layers, 2.9 Å apart. The moments within atomic spheres, whose radii are about 0.4 of each atom's shortest bond and so grow with it, are Cr ±2.35 μB.", "This is the lowest state found from 16 collinear starts. On the structure relaxed from parallel spins, rougher runs with fewer k-points give the states these energies in meV per Cr, by the share of Cr–Cr pairs that are opposed: this order (all at 2.79 Å, none at 3.42 Å, all at 4.42 Å and none at 5.92 Å), −73; all at 2.79 Å, 1/3 at 3.42 Å, 2/3 at 4.42 Å and 2/3 at 5.92 Å, −52; half at 2.79 Å, none at 3.42 Å, half at 4.42 Å and none at 5.92 Å, −46; all at 2.79 Å, 2/3 at 3.42 Å, 1/3 at 4.42 Å and 2/3 at 5.92 Å, −37; parallel, 0. With each relaxed and with the full k-points, this state lies 85 meV per Cr below parallel spins. The list leaves out further states, from −30 up.", "Band gap (rev-vdW-DF2): none, so it is a metal. The density of states at the Fermi level, averaged over about 0.1 eV, is 0.68 per eV per atom."]}, "run_times": {"this_calculation": ["VASP, rev-vdW-DF2 single point, 20 runs: from 18 s (4 atoms, 480 k-points, light settings) to 3.1 min (8 atoms, 192 k-points, spin-polarised, light settings) on 16 vCPUs, summing to 24 min.", "VASP, rev-vdW-DF2 single point, 4 runs (16 atoms, spin-polarised, light settings): from 1.9 min (120 k-points) to 3.5 min (192 k-points) on 32 vCPUs, summing to 11 min.", "The learned potential PET-OMat, finite-difference Hessian to precondition DFT's relaxation, 16 runs: from 5 s (4 atoms) to 10 s (16 atoms) on 4 vCPUs (AMD EPYC), summing to 2.0 min.", "VASP, rev-vdW-DF2 relaxation, 13 runs (spin-polarised): from 2.4 min (4 atoms, 128 k-points, 4 steps) to 20 min (8 atoms, 144 k-points, 9 steps) on 16 vCPUs, summing to 1.7 h.", "VASP, rev-vdW-DF2 relaxation, 3 runs (16 atoms, spin-polarised): from 15 min (90 k-points, 4 steps) to 33 min (512 k-points, 3 steps) on 32 vCPUs, summing to 69 min.", "VASP, rev-vdW-DF2 single point with band energies (4 atoms, 2,048 k-points, bands at 257 k-points, spin-polarised): 2.9 min on 16 vCPUs (AMD EPYC).", "Together these used 77 vCPU-hours."]}}